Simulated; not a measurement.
{"formula": "GaNb2Te4", "space_group": "C2/m", "property": "relaxed structure and formation energy", "method": {"name": "r²SCAN+rVV10", "program": "dft"}, "notes": ["A learned potential took the relaxation's first steps, and DFT finished it. No distortion of lower symmetry was looked for, except any that an order of spins or orbitals brings, so the crystal may be unstable against one.", "The values with spin–orbit coupling rest on a further run, with no atom moved. All the others leave it out.", "The hull is built from a list of measured and predicted phases of these elements, in the same method. Most of those were relaxed by a learned potential and then loosely by DFT, which in a few left the potential's cell as it was.", "In our tests the cohesive energies of 22 transition metals missed by 0.4 eV per atom on average, and a compound carries its elements' errors in proportion.", "The states at the Fermi level are averaged over about 0.1 eV.", "A label such as Te1 counts that element's sites, in the structure's order.", "The formation energy is relative to α-Ga, bcc Nb and trigonal Te."], "structure": {"cell": {"a": 15.955, "b": 3.619, "c": 6.675, "beta": 108}, "sites": [["Ga", "2a", 0, 0, 0], ["Nb", "4i", 0.2568, 0, 0.3239], ["Te", "4i", 0.1126, 0, 0.4693], ["Te", "4i", 0.3456, 0, 0.9978]], "relaxed_in": "r²SCAN+rVV10", "before_relaxation": {"source": "a calculated one from the Alexandria database", "space_group": "C2/m", "cell": {"a": 16.415, "b": 3.615, "c": 6.739, "beta": 107.22}, "sites": [["Ga", "2a", 0, 0, 0], ["Nb", "4i", 0.2557, 0, 0.3219], ["Te", "4i", 0.1161, 0, 0.4758], ["Te", "4i", 0.3424, 0, 0.9961]]}}, "values": {"formation_energy_eV_per_atom": -0.439, "energy_above_hull_meV_per_atom": 118, "cohesive_energy_eV_per_atom": 4.24, "band_gap_eV": 0.0, "states_at_fermi_level_per_eV_per_atom": 0.37, "unenhanced_sommerfeld_coefficient_mJ_per_K2_per_mol_of_atoms": 0.88, "density_g_per_cm3": 6.94, "volume_Å3_per_atom": 26.19, "magnetic_order": "none", "formation_energy_with_spin_orbit_eV_per_atom": -0.434, "band_gap_with_spin_orbit_eV": 0.0, "states_at_fermi_level_with_spin_orbit_per_eV_per_atom": 0.37, "dimensions_of_bonding": 3, "is_polar": false, "nearest_neighbours_Å": {"Nb–Te": 2.76, "Ga–Te": 3.05}, "neighbours": {"Ga": "6 Te (4 at 3.05 and 2 at 3.09 Å) [GaTe₆ octahedron, angles 73 to 107°]", "Nb": "6 Te at 2.76 to 2.94 Å and 2 Nb at 3.03 Å [NbTe₆ octahedron, angles 75 to 114°]", "Te1": "3 Nb (1 at 2.76 and 2 at 2.78 Å) and 1 Ga at 3.09 Å", "Te2": "3 Nb (2 at 2.90 and 1 at 2.94 Å) and 2 Ga at 3.05 Å"}, "shortest_distances_of_other_pairs_Å": {"Ga–Ga": 3.62, "Ga–Nb": 4.0}, "lowest_mixture_of_other_formulas": [{"formula": "GaNb3Te6", "space_group": "Pnma", "share_of_atoms": 0.915, "formation_energy_eV_per_atom": -0.549, "structure_is_by_analogy": true}, {"formula": "GaTe", "space_group": "C2/m", "share_of_atoms": 0.045, "formation_energy_eV_per_atom": -0.416, "structure_is_from": "the Materials Project"}, {"formula": "Nb5Ga13", "space_group": "Cmmm", "share_of_atoms": 0.04, "formation_energy_eV_per_atom": -0.384, "structure_is_from": "the Materials Project"}], "energy_above_that_mixture_meV_per_atom": 98}, "notes_on_the_results": {"notes": ["Through its 6 Te, Ga shares faces with 2 Nb, edges with 2 Ga, and corners with 12 Nb. Through its 6 Te, Nb shares a face with 1 Ga, edges with 6 Nb, and corners with 6 Ga.", "The crystal lies 118 meV per atom above another structure of this formula, one built by analogy with a form of GeNb₂Te₄, in space group P2_1/c. That structure has a formation energy of −0.556 eV per atom and 26.5 Å³ per atom, and is listed with 28 atoms in its primitive cell. On its own mesh of k-points, that structure's gap is zero in r²SCAN+rVV10.", "No lower state came from starting with parallel or opposed spins."], "on_the_method": {"known_error": "On compounds with a large volume per atom in our tests, it missed measured formation enthalpies by 0.06 eV per atom and volumes by 1.7% on average. Its competing phases and elements may have used any of our builds. Put on one zero, their energies agreed within 0.13 meV per atom in nine of ten, but about one magnetic run in fifty ended in another state."}}, "run_times": {"relaxation_and_ground_state": ["The learned potential PET-MAD, first guess at the structure, which DFT may not use (7 atoms): 11 s on 4 vCPUs (AMD EPYC).", "r²SCAN+rVV10 single point, 3 runs (7 atoms): from 19 s (192 k-points, light settings) to 31 s (48 k-points, spin-polarised) on 4 vCPUs (Intel Xeon), summing to 70 s.", "r²SCAN+rVV10 single point, 8 runs (spin-polarised, light settings): from 10 s (14 atoms, 96 k-points) to 19 s (14 atoms, 100 k-points) on 16 vCPUs, summing to 1.7 min.", "r²SCAN+rVV10 relaxation, 2 runs (7 atoms): 15 s (588 k-points, 7 steps) and 20 s (200 k-points, 8 steps) on 16 vCPUs.", "r²SCAN+rVV10 single point with band energies (7 atoms, 240 k-points, bands at 348 k-points): 14 s on 16 vCPUs (Intel Xeon).", "r²SCAN+rVV10 single point with density of states (7 atoms, 135 k-points, 1,080-point k-mesh for the density of states): 9 s on 16 vCPUs (Intel Xeon).", "r²SCAN+rVV10+SOC single point with density of states (7 atoms, 135 k-points, 1,080-point k-mesh for the density of states): 48 s on 16 vCPUs (Intel Xeon).", "Together these used 61 vCPU-minutes."]}}